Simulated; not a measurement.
{"formula": "Cu2InGaSe4", "space_group": "I-42m", "property": "effective masses", "method": {"name": "r²SCAN without spin–orbit coupling or phonons, as the bare bands' conductivity masses, averaged over each edge's carriers at 300 K", "program": "The DFT code and BoltzTraP2 26.3.1"}, "notes": ["A carrier's mass is the harmonic mean over directions.", "The distance to the next band is the least at one k-point, among the states within 0.1 eV of the edge.", "A density-of-states mass gives the effective density of states at 300 K, and can lie under the conductivity mass where a band isn't parabolic.", "Spin–orbit coupling on its heavy atoms can change the masses markedly.", "Spin–orbit coupling splits a degenerate valence top, and can make the holes' density-of-states mass lighter.", "The remaining notes are on the crystal's structure and ground state.", "r²SCAN puts Cu's and Ag's filled d levels too high, so such a compound's gap is typically 0.6 to 1.1 eV too narrow, and can close."], "caution": "Some of these results are doubtful; see the notes after them.", "values": {"electron_mass_mₑ": 0.05, "electron_masses_by_direction_mₑ": {"in the ab plane": 0.048, "along c": 0.056}, "electron_density_of_states_mass_mₑ": 0.039, "effective_density_of_conduction_states_at_300_K_per_cm3": 2e+17, "conduction_bottom_at": "Γ", "distance_to_the_next_conduction_band_eV": 1.79, "hole_mass_mₑ": 0.65, "hole_masses_by_direction_mₑ": {"in the ab plane": 0.62, "along c": 0.71}, "hole_density_of_states_mass_mₑ": 1.4, "effective_density_of_valence_states_at_300_K_per_cm3": 4.3e+19, "valence_top_at": "Γ", "distance_to_the_next_valence_band_eV": 0.0}, "structure": {"cell": {"a": 5.708, "c": 11.356}, "sites": [["Cu", "4d", 0, 0.5, 0.25], ["In", "2a", 0, 0, 0], ["Ga", "2b", 0, 0, 0.5], ["Se", "8i", 0.2359, 0.2359, 0.3658]], "relaxed_in": "r²SCAN", "starting_structure": "a calculated one from the Alexandria database"}, "ground_state": {"method": "r²SCAN", "program": "dft", "energy_above_hull_meV_per_atom": 5, "magnetic_order": "none"}, "notes_on_the_results": {"notes": ["Two bands meet at the valence top.", "The gap of these bands, 0.11 eV, is well under HSE06's with spin–orbit coupling, 0.75, so a light band's mass is probably too light."], "on_the_method": {"known_error": "These bands' gap is far from HSE06's, which our tests don't cover, and a light band's mass can then be off by a factor of two or more."}}, "run_times": {"this_property": ["r²SCAN single point with band energies (8 atoms, 147 k-points, bands at 38 k-points): 10 s on 4 vCPUs (AMD EPYC).", "r²SCAN single point with band energies, 5 runs (8 atoms, 147 k-points): from 10 s (bands at 165 k-points) to 21 s (bands at 320 k-points) on 16 vCPUs (AMD EPYC), summing to 73 s.", "BoltzTraP2, band interpolation and Boltzmann transport (8 atoms, 4 bands, 677 irreducible k-points): 16 s on 4 vCPUs (Intel Xeon).", "Together these used 21 vCPU-minutes."]}}